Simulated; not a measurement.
{"material": "TaRu on Ge(001)", "family": "metallic compounds on silicon and germanium", "design": {"semiconductor": "Ge", "face": "(001)", "contact": "TaRu"}, "name": "TaRu on Ge(001)", "semiconductor": "Ge", "semiconductor_face": "(001)", "contact": "TaRu", "contact_structure": "relaxed from COD 1523017", "contact_space_group": "P4/mmm", "spin": "none, so any magnetic order is left out", "terminating_element": null, "segregated_element": null, "method": "Periodic cells of alternating semiconductor and contact, each with two interfaces and its own orientation of the contact, which takes the strain. The learned potential PET-MAD chose each cell's endings and arrangement. Our DFT code then relaxed all but the semiconductor's middle in r²SCAN (PAW, 480 eV). A barrier joins r²SCAN's Fermi level to the bulk's HSE06 band edges through the electrostatic potential in that middle, with spin–orbit coupling in the valence edge. It and the interface energy are means of the cell's two interfaces. The interface energy is against the bulk semiconductor and the strained contact, whose strain energy is the learned potential's, at the chemical potentials given, which are in the middle of any range that is left free, and against the pure element for any added atoms. That with no reservoir has each cell at the potentials that favour it least, of those that the two crystals allow. A relaxation has settled once its forces are under 0.12 eV/Å and the next step promises under 0.03 eV, or once they are under 0.35 eV/Å and two steps have gained under 0.03 eV.", "check_against_measurements": {"summary": "This method failed its comparison with measurements on such contacts. Against published barriers of 12 compound contacts on Si and Ge, half of them sputtered nitrides and most with one reading, it was 0.30 eV off (root mean square). The difference between two contacts was 0.36 eV off, which is worse than the 0.26 eV of predicting none, and had the right sign in only 7 of 18 pairs that differ by 0.2 eV or more. Three of the nitrides, including the worst miss, had an amorphous layer at the interface, which the calculation lacks, but it fails without them too. SiGe and interface energies are unchecked. So these values are this method's, and aren't known to be a real contact's.", "properties": {}}, "known_limit": "In the comparison with measurements, six of the seven contacts on Ge whose electron barriers were calculated under 0.35 eV measure 0.49 to 0.60 eV. So a low calculated electron barrier on Ge, or a high one for holes, is probably not a real contact's.", "notes": ["every interface is clean and at 0 K; the search lets the outer 3 to 4 Å of each crystal mix, which for a reactive metal can take up most or all of the contact, as that may be only 11 Å thick", "the search is short and can miss the lowest arrangement, and the barriers have no image lowering or band bending", "the k-mesh is shifted to leave out the zone's centre, so states at a band's very edge aren't sampled; a negative barrier means that the Fermi level lies in the band, and its size is rough", "VASP supplied the band edges' small steps from the k-mesh to the true extrema, and the spin–orbit shift"], "caution": "Some of these results are doubtful; see the notes after them.", "electron_barrier_eV": 0.58, "hole_barrier_eV": 0.07, "hse06_band_gap_eV": 0.65, "interface_energy_J_per_m2": 0.73, "interface_energy_with_no_reservoir_J_per_m2": 0.99, "values_are": "means over the cells", "cells_without_a_result": 0, "barrier_standard_error_eV": 0.07, "barrier_standard_error_is": "from the 0.14 eV by which such a contact's cells usually scatter", "chemical_potentials_against_the_elements_eV": {"Ge": 0.0, "Ta": -0.35, "Ru": -0.35}, "cells": [{"contact_face": "(001)", "contact_strains_percent": [-1.8, -1.8], "area_angstrom2": 80.5, "formula": "Ge82Ru45Ta37", "electron_barrier_eV": 0.58, "hole_barrier_eV": 0.07, "interface_energy_J_per_m2": 0.52, "rough_electron_barriers_at_the_semiconductors_upper_and_lower_faces_from_the_field_in_its_middle_eV": [0.52, 0.64], "k_mesh": [4, 4, 1], "largest_force_eV_per_angstrom": 0.108, "relaxation_settled": true, "thickest_mixed_layer_angstrom": 0.5, "contact_atoms": 82, "contact_atoms_over_3.6_angstrom_from_the_semiconductors": 46, "structure_from_the_learned_potential": {"lattice_angstrom": [[4.013, 8.027, 0.0], [-8.027, 4.013, 0.0], [0.449, -4.975, 38.291]], "species": ["Ta", "Ta", "Ta", "Ta", "Ta", "Ta", "Ta", "Ta", "Ta", "Ru", "Ru", "Ru", "Ru", "Ru", "Ru", "Ru", "Ru", "Ru", "Ge", "Ge", "Ge", "Ge", "Ge", "Ge", "Ge", "Ge", "Ge", "Ge", "Ge", "Ge", "Ge", "Ge", "Ge", "Ge", "Ge", "Ge", "Ge", "Ge", "Ge", "Ge", "Ge", "Ge", "Ge", "Ge", "Ge", "Ge", "Ge", "Ge", "Ge", "Ge", "Ge", "Ge", "Ge", "Ge", "Ge", "Ge", "Ge", "Ge", "Ge", "Ge", "Ge", "Ge", "Ge", "Ge", "Ge", "Ge", "Ge", "Ge", "Ge", "Ge", "Ge", "Ge", "Ge", "Ge", "Ge", "Ge", "Ge", "Ge", "Ge", "Ge", "Ge", "Ge", "Ge", "Ge", "Ge", "Ge", "Ge", "Ge", "Ge", "Ge", "Ge", "Ge", "Ta", "Ge", "Ge", "Ge", "Ge", "Ge", "Ge", "Ge", "Ge", "Ru", "Ru", "Ru", "Ru", "Ru", "Ru", "Ru", "Ru", "Ru", "Ta", "Ta", "Ta", "Ta", "Ta", "Ta", "Ta", "Ta", "Ta", "Ru", "Ru", "Ru", "Ru", "Ru", "Ru", "Ru", "Ru", "Ru", "Ta", "Ta", "Ta", "Ta", "Ta", "Ta", "Ta", "Ta", "Ta", "Ru", "Ru", "Ru", "Ru", "Ru", "Ru", "Ru", "Ru", "Ru", "Ta", "Ta", "Ta", "Ta", "Ta", "Ta", "Ta", "Ta", "Ta", "Ru", "Ru", "Ru", "Ru", "Ru", "Ru", "Ru", "Ru", "Ru"], "cartesian_positions_angstrom": [[-4.536, 7.043, -15.406], [-3.153, 2.832, -15.432], [-1.75, 5.644, -15.391], [-5.939, 4.224, -15.414], [-0.596, 1.408, -15.39], [-3.307, 9.723, -15.407], [0.906, 4.446, -15.364], [2.188, 6.939, -15.408], [-0.337, 8.213, -15.4], [-6.558, 6.288, -13.874], [-3.853, 4.953, -13.86], [-1.14, 10.272, -13.856], [-1.21, 3.57, -13.8], [-5.145, 8.96, -13.517], [-2.482, 7.628, -13.784], [1.522, 8.889, -13.498], [0.164, 6.244, -13.444], [-3.814, 11.66, -13.41], [-4.567, 6.903, -12.32], [-2.983, 9.616, -12.243], [-1.941, 5.597, -12.231], [-3.223, 2.932, -12.206], [2.209, 6.865, -12.099], [-5.756, 4.372, -12.183], [-0.484, 1.717, -12.147], [0.783, 4.174, -12.172], [-0.531, 8.292, -12.159], [-1.948, 2.119, -10.08], [-5.154, 5.93, -9.987], [-2.611, 5.911, -9.822], [-2.843, 10.013, -9.806], [2.658, 6.162, -9.755], [-5.926, 7.993, -8.668], [-6.016, 4.013, -8.565], [-2.125, 7.998, -8.565], [2.021, 8.168, -8.533], [-1.97, 3.982, -8.491], [-0.043, 8.028, -7.189], [0.085, 4.041, -7.177], [-4.009, 3.902, -7.09], [0.012, 0.127, -7.082], [-4.048, 8.006, -7.046], [-0.012, 9.965, -5.666], [-4.024, 5.965, -5.68], [-4.015, 10.077, -5.692], [0.018, 2.094, -5.662], [0.012, 6.035, -5.724], [2.007, 6.02, -4.257], [-2.007, 2.007, -4.257], [-2.007, 6.02, -4.257], [-2.007, 10.033, -4.257], [-6.02, 6.02, -4.257], [2.007, 8.027, -2.838], [-2.007, 4.013, -2.838], [-2.007, 8.027, -2.838], [-6.02, 4.013, -2.838], [-6.02, 8.027, -2.838], [-4.013, 8.027, -1.419], [0.0, 0.0, -1.419], [0.0, 4.013, -1.419], [0.0, 8.027, -1.419], [-4.013, 4.013, -1.419], [-4.013, 10.033, 0.0], [0.0, 2.007, 0.0], [0.0, 6.02, 0.0], [0.0, 10.033, 0.0], [-4.013, 6.02, 0.0], [-2.007, 6.02, 1.419], [-2.007, 10.033, 1.419], [-6.02, 6.02, 1.419], [2.007, 6.02, 1.419], [-2.007, 2.007, 1.419], [-2.007, 8.027, 2.838], [-6.02, 4.013, 2.838], [-6.02, 8.027, 2.838], [2.007, 8.027, 2.838], [-2.007, 4.013, 2.838], [0.0, 4.013, 4.257], [0.0, 8.027, 4.257], [-4.013, 4.013, 4.257], [-4.013, 8.027, 4.257], [0.0, 0.0, 4.257], [-0.029, 5.969, 5.687], [0.014, 10.038, 5.723], [-4.003, 6.069, 5.685], [-4.068, 10.008, 5.704], [0.04, 2.023, 5.701], [1.939, 5.282, 7.001], [-5.977, 6.744, 6.996], [-2.022, 5.988, 7.155], [-2.071, 9.831, 7.136], [-1.931, 2.232, 7.176], [-0.03, 10.014, 8.89], [-2.575, 4.496, 9.119], [-1.497, 7.447, 9.116], [-0.039, 3.379, 9.278], [-4.064, 8.622, 9.272], [2.523, 8.762, 9.207], [-2.618, 11.336, 9.135], [1.266, 5.87, 9.323], [-5.345, 6.134, 9.318], [3.326, 6.725, 10.481], [-7.417, 5.306, 10.491], [0.558, 7.979, 10.468], [-4.659, 4.01, 10.452], [-0.743, 5.289, 10.895], [-3.36, 6.708, 10.89], [-6.049, 8.014, 10.942], [-1.997, 9.401, 10.706], [-2.109, 2.583, 10.892], [2.67, 8.574, 12.454], [-6.732, 3.363, 12.448], [1.348, 6.123, 12.428], [-5.456, 5.856, 12.424], [-0.046, 3.189, 12.433], [-3.988, 8.857, 12.435], [-1.311, 7.43, 12.432], [-2.805, 4.616, 12.434], [-0.121, 10.011, 12.489], [-0.715, 5.321, 13.968], [-6.056, 8.008, 13.979], [-3.391, 6.688, 13.971], [-2.058, 2.646, 14.186], [-7.381, 5.34, 14.347], [-4.722, 4.022, 14.348], [0.614, 7.988, 14.347], [-4.729, 10.686, 14.378], [-2.048, 9.355, 14.369], [0.014, 3.424, 15.91], [-5.336, 6.102, 15.974], [-2.659, 4.768, 15.916], [2.648, 8.707, 15.915], [-2.7, 11.387, 15.962], [-0.025, 10.048, 15.916], [1.218, 5.865, 15.928], [-4.126, 8.543, 15.9], [-1.451, 7.206, 15.924], [-0.701, 5.349, 17.905], [-6.074, 8.015, 17.87], [-3.368, 6.666, 17.873], [-2.036, 2.682, 17.486], [-7.414, 5.328, 17.653], [-4.718, 3.981, 17.652], [0.623, 8.009, 17.454], [-4.739, 10.661, 17.479], [-2.061, 9.325, 17.478], [-0.146, 3.243, 19.414], [-5.416, 5.944, 19.366], [-2.716, 4.528, 19.416], [2.534, 8.654, 19.391], [-2.775, 11.242, 19.366], [-0.003, 9.928, 19.393], [1.365, 6.154, 19.44], [-3.999, 8.783, 19.423], [-1.292, 7.486, 19.444], [-0.711, 5.323, 21.118], [-6.075, 7.98, 20.937], [-3.392, 6.644, 20.942], [-2.039, 2.672, 21.334], [-7.412, 5.29, 20.984], [-4.753, 3.968, 20.993], [0.627, 8.011, 21.378], [-4.713, 10.658, 21.34], [-2.082, 9.343, 21.332]]}, "structure_relaxed_in_r2scan": {"lattice_angstrom": [[4.013, 8.027, 0.0], [-8.027, 4.013, 0.0], [0.531, -4.851, 38.067]], "species": ["Ta", "Ta", "Ta", "Ta", "Ta", "Ta", "Ta", "Ta", "Ta", "Ru", "Ru", "Ru", "Ru", "Ru", "Ru", "Ru", "Ru", "Ru", "Ge", "Ge", "Ge", "Ge", "Ge", "Ge", "Ge", "Ge", "Ge", "Ge", "Ge", "Ge", "Ge", "Ge", "Ge", "Ge", "Ge", "Ge", "Ge", "Ge", "Ge", "Ge", "Ge", "Ge", "Ge", "Ge", "Ge", "Ge", "Ge", "Ge", "Ge", "Ge", "Ge", "Ge", "Ge", "Ge", "Ge", "Ge", "Ge", "Ge", "Ge", "Ge", "Ge", "Ge", "Ge", "Ge", "Ge", "Ge", "Ge", "Ge", "Ge", "Ge", "Ge", "Ge", "Ge", "Ge", "Ge", "Ge", "Ge", "Ge", "Ge", "Ge", "Ge", "Ge", "Ge", "Ge", "Ge", "Ge", "Ge", "Ge", "Ge", "Ge", "Ge", "Ge", "Ta", "Ge", "Ge", "Ge", "Ge", "Ge", "Ge", "Ge", "Ge", "Ru", "Ru", "Ru", "Ru", "Ru", "Ru", "Ru", "Ru", "Ru", "Ta", "Ta", "Ta", "Ta", "Ta", "Ta", "Ta", "Ta", "Ta", "Ru", "Ru", "Ru", "Ru", "Ru", "Ru", "Ru", "Ru", "Ru", "Ta", "Ta", "Ta", "Ta", "Ta", "Ta", "Ta", "Ta", "Ta", "Ru", "Ru", "Ru", "Ru", "Ru", "Ru", "Ru", "Ru", "Ru", "Ta", "Ta", "Ta", "Ta", "Ta", "Ta", "Ta", "Ta", "Ta", "Ru", "Ru", "Ru", "Ru", "Ru", "Ru", "Ru", "Ru", "Ru"], "cartesian_positions_angstrom": [[-4.587, 6.932, -15.343], [-3.2, 2.804, -15.356], [-1.867, 5.534, -15.268], [-5.967, 4.16, -15.409], [-0.555, 1.413, -15.377], [-3.312, 9.597, -15.347], [0.86, 4.229, -15.315], [2.239, 6.831, -15.344], [-0.49, 8.182, -15.306], [-6.609, 6.186, -13.755], [-3.911, 4.86, -13.716], [-1.178, 10.199, -13.749], [-1.249, 3.509, -13.672], [-5.211, 8.857, -13.429], [-2.551, 7.54, -13.632], [1.483, 8.837, -13.585], [0.124, 6.182, -13.562], [-3.864, 11.567, -13.396], [-4.643, 6.787, -12.238], [-3.053, 9.531, -12.181], [-1.906, 5.553, -12.152], [-3.257, 2.809, -12.18], [2.107, 6.837, -12.091], [-5.818, 4.228, -12.108], [-0.532, 1.611, -12.12], [0.73, 4.152, -12.008], [-0.512, 8.183, -11.938], [-1.978, 2.08, -10.063], [-5.086, 5.99, -9.879], [-2.559, 5.914, -9.754], [-2.897, 10.006, -9.775], [2.619, 6.158, -9.729], [-5.93, 8.011, -8.617], [-6.017, 4.013, -8.589], [-2.113, 8.02, -8.536], [1.988, 8.151, -8.506], [-1.963, 3.956, -8.47], [-0.05, 8.039, -7.156], [0.08, 4.022, -7.148], [-4.019, 3.9, -7.095], [0.011, 0.117, -7.09], [-4.035, 8.015, -7.018], [-0.014, 9.98, -5.655], [-4.026, 5.962, -5.681], [-4.013, 10.078, -5.686], [0.02, 2.07, -5.655], [0.008, 6.031, -5.717], [2.007, 6.02, -4.257], [-2.007, 2.007, -4.257], [-2.007, 6.02, -4.257], [-2.007, 10.033, -4.257], [-6.02, 6.02, -4.257], [2.007, 8.027, -2.838], [-2.007, 4.013, -2.838], [-2.007, 8.027, -2.838], [-6.02, 4.013, -2.838], [-6.02, 8.027, -2.838], [-4.013, 8.027, -1.419], [0.0, 0.0, -1.419], [0.0, 4.013, -1.419], [0.0, 8.027, -1.419], [-4.013, 4.013, -1.419], [-4.013, 10.033, 0.0], [0.0, 2.007, 0.0], [0.0, 6.02, 0.0], [0.0, 10.033, 0.0], [-4.013, 6.02, 0.0], [-2.007, 6.02, 1.419], [-2.007, 10.033, 1.419], [-6.02, 6.02, 1.419], [2.007, 6.02, 1.419], [-2.007, 2.007, 1.419], [-2.007, 8.027, 2.838], [-6.02, 4.013, 2.838], [-6.02, 8.027, 2.838], [2.007, 8.027, 2.838], [-2.007, 4.013, 2.838], [0.0, 4.013, 4.257], [0.0, 8.027, 4.257], [-4.013, 4.013, 4.257], [-4.013, 8.027, 4.257], [0.0, 0.0, 4.257], [-0.039, 5.967, 5.665], [0.003, 10.035, 5.754], [-3.969, 6.073, 5.666], [-4.073, 10.025, 5.692], [0.059, 2.014, 5.687], [1.932, 5.292, 6.956], [-5.944, 6.744, 6.947], [-2.005, 6.011, 7.18], [-2.132, 9.748, 7.185], [-1.874, 2.297, 7.182], [0.003, 10.045, 8.828], [-2.595, 4.58, 9.183], [-1.441, 7.475, 9.16], [-0.032, 3.388, 9.244], [-4.024, 8.654, 9.238], [2.551, 8.785, 9.197], [-2.582, 11.291, 9.192], [1.32, 5.894, 9.278], [-5.366, 6.149, 9.274], [3.351, 6.722, 10.476], [-7.401, 5.316, 10.463], [0.606, 8.013, 10.465], [-4.649, 4.031, 10.458], [-0.695, 5.325, 10.798], [-3.341, 6.71, 10.771], [-6.034, 8.026, 10.888], [-1.964, 9.401, 10.841], [-2.074, 2.644, 10.855], [2.706, 8.634, 12.445], [-6.72, 3.425, 12.452], [1.391, 6.131, 12.411], [-5.42, 5.903, 12.413], [-0.026, 3.243, 12.459], [-4.007, 8.792, 12.437], [-1.29, 7.379, 12.418], [-2.766, 4.66, 12.445], [-0.017, 10.046, 12.51], [-0.673, 5.345, 13.959], [-6.021, 8.025, 13.987], [-3.36, 6.705, 13.948], [-2.019, 2.69, 14.2], [-7.348, 5.351, 14.27], [-4.692, 4.018, 14.295], [0.65, 8.022, 14.21], [-4.683, 10.685, 14.245], [-2.022, 9.356, 14.172], [0.044, 3.454, 15.846], [-5.287, 6.144, 15.891], [-2.631, 4.817, 15.882], [2.66, 8.686, 15.804], [-2.674, 11.34, 15.881], [-0.041, 10.017, 15.874], [1.269, 5.903, 15.836], [-4.048, 8.572, 15.888], [-1.424, 7.25, 15.861], [-0.649, 5.335, 17.816], [-6.056, 8.035, 17.808], [-3.347, 6.689, 17.807], [-2.016, 2.67, 17.376], [-7.375, 5.352, 17.382], [-4.694, 4.0, 17.586], [0.662, 8.015, 17.386], [-4.708, 10.698, 17.387], [-2.009, 9.372, 17.653], [-0.106, 3.157, 19.33], [-5.444, 5.974, 19.305], [-2.659, 4.588, 19.317], [2.654, 8.688, 19.292], [-2.858, 11.44, 19.271], [0.158, 9.951, 19.28], [1.424, 6.197, 19.34], [-4.042, 8.781, 19.331], [-1.255, 7.396, 19.324], [-0.661, 5.339, 21.007], [-6.044, 8.021, 20.956], [-3.354, 6.678, 20.871], [-2.011, 2.676, 21.203], [-7.366, 5.336, 21.175], [-4.708, 3.984, 20.886], [0.665, 8.044, 21.209], [-4.675, 10.709, 21.205], [-2.016, 9.384, 20.981]]}}, {"contact_face": "(001)", "contact_strains_percent": [4.1, 4.1], "area_angstrom2": 80.5, "formula": "Ge72Ru43Ta32", "electron_barrier_eV": 0.66, "hole_barrier_eV": -0.0, "interface_energy_J_per_m2": 0.76, "depth_of_the_deepest_atom_whose_bonding_differs_from_the_bulks_angstrom": 5.7, "k_mesh": [4, 4, 1], "largest_force_eV_per_angstrom": 0.093, "relaxation_settled": true, "thickest_mixed_layer_angstrom": 1.6, "contact_atoms": 75, "contact_atoms_over_3.6_angstrom_from_the_semiconductors": 46, "structure_from_the_learned_potential": {"lattice_angstrom": [[4.013, 8.027, 0.0], [-8.027, 4.013, 0.0], [-3.28, -2.611, 34.348]], "species": ["Ru", "Ru", "Ru", "Ru", "Ru", "Ru", "Ru", "Ru", "Ta", "Ta", "Ta", "Ta", "Ta", "Ta", "Ta", "Ta", "Ru", "Ru", "Ru", "Ru", "Ru", "Ru", "Ru", "Ru", "Ge", "Ge", "Ge", "Ge", "Ge", "Ge", "Ge", "Ru", "Ge", "Ge", "Ge", "Ge", "Ge", "Ge", "Ge", "Ge", "Ge", "Ge", "Ge", "Ge", "Ge", "Ge", "Ge", "Ge", "Ge", "Ge", "Ge", "Ge", "Ge", "Ge", "Ge", "Ge", "Ge", "Ge", "Ge", "Ge", "Ge", "Ge", "Ge", "Ge", "Ge", "Ge", "Ge", "Ge", "Ge", "Ge", "Ge", "Ge", "Ge", "Ge", "Ge", "Ge", "Ge", "Ge", "Ge", "Ge", "Ge", "Ge", "Ge", "Ge", "Ge", "Ge", "Ge", "Ge", "Ge", "Ru", "Ge", "Ge", "Ge", "Ge", "Ge", "Ru", "Ge", "Ge", "Ge", "Ru", "Ru", "Ru", "Ru", "Ru", "Ru", "Ru", "Ru", "Ta", "Ta", "Ta", "Ta", "Ta", "Ta", "Ta", "Ta", "Ru", "Ru", "Ru", "Ru", "Ru", "Ru", "Ru", "Ru", "Ta", "Ta", "Ta", "Ta", "Ta", "Ta", "Ta", "Ta", "Ru", "Ru", "Ru", "Ru", "Ru", "Ru", "Ru", "Ru", "Ta", "Ta", "Ta", "Ta", "Ta", "Ta", "Ta", "Ta"], "cartesian_positions_angstrom": [[-8.096, 4.566, -14.152], [0.907, 7.589, -14.173], [-1.095, 3.564, -14.172], [-6.092, 8.573, -14.165], [-5.09, 5.569, -14.161], [-4.1, 2.567, -14.131], [-2.106, 6.58, -14.166], [-3.08, 9.562, -14.136], [2.953, 6.603, -12.561], [-2.062, 1.57, -12.544], [-0.098, 5.577, -12.581], [0.879, 2.538, -12.546], [-3.058, 4.566, -12.506], [-6.117, 3.555, -12.526], [-4.12, 7.552, -12.526], [-1.074, 8.575, -12.499], [1.89, 4.583, -11.17], [0.982, 7.569, -11.17], [-0.056, 0.576, -11.016], [-5.089, 5.529, -11.138], [-4.062, 2.631, -11.071], [-1.064, 3.634, -11.101], [-2.115, 6.641, -11.12], [-3.098, 9.528, -11.096], [-2.242, 1.534, -9.645], [-0.07, 5.841, -9.675], [2.896, 6.267, -9.612], [-3.618, 4.577, -9.315], [-6.175, 3.273, -9.607], [-6.682, 6.691, -9.603], [-2.449, 8.0, -8.963], [-0.322, 1.821, -8.112], [-1.275, 4.092, -8.453], [2.393, 7.727, -7.645], [-4.356, 8.038, -7.184], [-0.162, 7.95, -7.294], [-4.361, 4.089, -6.93], [-6.822, 3.991, -7.276], [0.943, 3.962, -6.971], [-0.01, 9.955, -5.732], [-4.011, 6.124, -5.645], [-3.994, 10.11, -5.827], [0.021, 2.042, -5.66], [-0.02, 6.001, -5.726], [2.007, 6.02, -4.257], [-2.007, 2.007, -4.257], [-2.007, 6.02, -4.257], [-2.007, 10.033, -4.257], [-6.02, 6.02, -4.257], [2.007, 8.027, -2.838], [-2.007, 4.013, -2.838], [-2.007, 8.027, -2.838], [-6.02, 4.013, -2.838], [-6.02, 8.027, -2.838], [-4.013, 8.027, -1.419], [0.0, 0.0, -1.419], [0.0, 4.013, -1.419], [0.0, 8.027, -1.419], [-4.013, 4.013, -1.419], [-4.013, 10.033, 0.0], [0.0, 2.007, 0.0], [0.0, 6.02, 0.0], [0.0, 10.033, 0.0], [-4.013, 6.02, 0.0], [-2.007, 6.02, 1.419], [-2.007, 10.033, 1.419], [-6.02, 6.02, 1.419], [2.007, 6.02, 1.419], [-2.007, 2.007, 1.419], [-2.007, 8.027, 2.838], [-6.02, 4.013, 2.838], [-6.02, 8.027, 2.838], [2.007, 8.027, 2.838], [-2.007, 4.013, 2.838], [0.0, 4.013, 4.257], [0.0, 8.027, 4.257], [-4.013, 4.013, 4.257], [-4.013, 8.027, 4.257], [0.0, 0.0, 4.257], [-0.024, 5.953, 5.682], [0.034, 10.099, 5.745], [-4.067, 6.035, 5.683], [-4.009, 10.034, 5.665], [0.01, 2.03, 5.771], [-2.056, 5.602, 7.064], [-2.067, 10.442, 7.061], [2.09, 5.278, 6.983], [-2.21, 3.038, 7.264], [-5.717, 6.721, 7.446], [0.014, 2.192, 8.183], [-6.702, 4.147, 8.818], [2.675, 8.4, 9.0], [-1.989, 8.807, 8.812], [0.689, 7.053, 8.51], [-5.257, 9.224, 9.428], [-1.513, 6.536, 9.31], [-0.495, 4.199, 9.482], [-4.038, 6.104, 9.406], [-3.461, 2.864, 9.462], [-6.415, 7.044, 10.816], [-3.389, 8.213, 10.835], [-0.431, 8.977, 10.843], [-1.366, 1.93, 10.931], [0.825, 6.049, 10.91], [-5.399, 3.988, 10.91], [-4.334, 11.084, 10.913], [-2.528, 4.663, 11.033], [-1.412, 6.888, 12.121], [-4.364, 6.003, 12.25], [-0.351, 4.007, 12.305], [-7.35, 5.04, 12.279], [-5.357, 9.0, 12.337], [-2.348, 10.022, 12.307], [1.651, 7.978, 12.312], [-3.422, 2.853, 12.435], [-3.356, 7.97, 13.898], [-6.362, 6.996, 13.928], [0.628, 5.971, 13.94], [-0.397, 8.887, 13.907], [-1.336, 1.962, 13.945], [-5.391, 3.994, 13.954], [-2.382, 4.968, 13.962], [-4.362, 11.011, 13.943], [-5.363, 9.001, 15.494], [-4.37, 5.965, 15.476], [-1.368, 6.962, 15.455], [-0.369, 3.956, 15.496], [-7.378, 4.974, 15.5], [-2.336, 9.987, 15.5], [-3.385, 2.917, 15.544], [1.638, 8.004, 15.519], [-4.362, 10.979, 17.063], [-3.38, 7.966, 17.053], [-0.408, 8.918, 17.056], [0.644, 5.957, 17.06], [-6.359, 6.99, 17.062], [-5.395, 4.003, 17.073], [-2.363, 4.998, 17.06], [-1.308, 1.962, 17.063], [-5.372, 8.982, 18.635], [-4.358, 5.969, 18.629], [-1.354, 6.968, 18.642], [-0.361, 3.963, 18.631], [-7.386, 4.971, 18.62], [-2.349, 9.978, 18.613], [-3.361, 2.938, 18.574], [1.645, 7.992, 18.606]]}, "structure_relaxed_in_r2scan": {"lattice_angstrom": [[4.013, 8.027, 0.0], [-8.027, 4.013, 0.0], [-3.277, -2.657, 34.256]], "species": ["Ru", "Ru", "Ru", "Ru", "Ru", "Ru", "Ru", "Ru", "Ta", "Ta", "Ta", "Ta", "Ta", "Ta", "Ta", "Ta", "Ru", "Ru", "Ru", "Ru", "Ru", "Ru", "Ru", "Ru", "Ge", "Ge", "Ge", "Ge", "Ge", "Ge", "Ge", "Ru", "Ge", "Ge", "Ge", "Ge", "Ge", "Ge", "Ge", "Ge", "Ge", "Ge", "Ge", "Ge", "Ge", "Ge", "Ge", "Ge", "Ge", "Ge", "Ge", "Ge", "Ge", "Ge", "Ge", "Ge", "Ge", "Ge", "Ge", "Ge", "Ge", "Ge", "Ge", "Ge", "Ge", "Ge", "Ge", "Ge", "Ge", "Ge", "Ge", "Ge", "Ge", "Ge", "Ge", "Ge", "Ge", "Ge", "Ge", "Ge", "Ge", "Ge", "Ge", "Ge", "Ge", "Ge", "Ge", "Ge", "Ge", "Ru", "Ge", "Ge", "Ge", "Ge", "Ge", "Ru", "Ge", "Ge", "Ge", "Ru", "Ru", "Ru", "Ru", "Ru", "Ru", "Ru", "Ru", "Ta", "Ta", "Ta", "Ta", "Ta", "Ta", "Ta", "Ta", "Ru", "Ru", "Ru", "Ru", "Ru", "Ru", "Ru", "Ru", "Ta", "Ta", "Ta", "Ta", "Ta", "Ta", "Ta", "Ta", "Ru", "Ru", "Ru", "Ru", "Ru", "Ru", "Ru", "Ru", "Ta", "Ta", "Ta", "Ta", "Ta", "Ta", "Ta", "Ta"], "cartesian_positions_angstrom": [[-7.965, 4.697, -14.118], [0.818, 7.534, -14.177], [-1.069, 3.616, -14.136], [-6.072, 8.613, -14.159], [-5.039, 5.641, -14.149], [-4.092, 2.634, -14.114], [-2.083, 6.614, -14.166], [-3.073, 9.536, -14.125], [2.987, 6.701, -12.59], [-2.046, 1.587, -12.544], [-0.061, 5.628, -12.61], [0.922, 2.601, -12.56], [-3.028, 4.632, -12.541], [-6.124, 3.602, -12.487], [-4.104, 7.597, -12.526], [-1.055, 8.646, -12.447], [1.873, 4.625, -11.131], [1.004, 7.575, -11.149], [-0.004, 0.924, -10.923], [-5.023, 5.621, -11.098], [-3.988, 2.884, -11.042], [-1.018, 3.739, -11.061], [-2.068, 6.665, -11.114], [-3.154, 9.483, -11.072], [-2.215, 1.733, -9.799], [-0.086, 5.816, -9.72], [2.93, 6.245, -9.638], [-3.772, 4.604, -9.157], [-6.233, 3.367, -9.682], [-6.682, 6.746, -9.638], [-2.577, 7.986, -9.007], [-0.33, 1.934, -8.168], [-1.379, 4.195, -8.427], [2.049, 7.95, -8.087], [-4.386, 8.036, -7.124], [-0.335, 7.966, -7.243], [-4.577, 4.074, -6.87], [-7.042, 4.006, -7.19], [0.92, 3.936, -6.973], [-0.023, 9.964, -5.723], [-4.026, 6.099, -5.633], [-3.97, 10.078, -5.767], [0.002, 2.006, -5.656], [0.0, 5.995, -5.723], [2.007, 6.02, -4.257], [-2.007, 2.007, -4.257], [-2.007, 6.02, -4.257], [-2.007, 10.033, -4.257], [-6.02, 6.02, -4.257], [2.007, 8.027, -2.838], [-2.007, 4.013, -2.838], [-2.007, 8.027, -2.838], [-6.02, 4.013, -2.838], [-6.02, 8.027, -2.838], [-4.013, 8.027, -1.419], [0.0, 0.0, -1.419], [0.0, 4.013, -1.419], [0.0, 8.027, -1.419], [-4.013, 4.013, -1.419], [-4.013, 10.033, 0.0], [0.0, 2.007, 0.0], [0.0, 6.02, 0.0], [0.0, 10.033, 0.0], [-4.013, 6.02, 0.0], [-2.007, 6.02, 1.419], [-2.007, 10.033, 1.419], [-6.02, 6.02, 1.419], [2.007, 6.02, 1.419], [-2.007, 2.007, 1.419], [-2.007, 8.027, 2.838], [-6.02, 4.013, 2.838], [-6.02, 8.027, 2.838], [2.007, 8.027, 2.838], [-2.007, 4.013, 2.838], [0.0, 4.013, 4.257], [0.0, 8.027, 4.257], [-4.013, 4.013, 4.257], [-4.013, 8.027, 4.257], [0.0, 0.0, 4.257], [-0.067, 5.95, 5.666], [0.053, 10.102, 5.738], [-4.06, 6.037, 5.655], [-4.015, 10.031, 5.646], [-0.026, 2.034, 5.786], [-2.07, 5.619, 7.075], [-2.06, 10.445, 7.031], [2.084, 5.266, 6.962], [-2.196, 3.083, 7.262], [-5.705, 6.729, 7.428], [0.041, 2.199, 8.211], [-6.679, 4.143, 8.8], [2.746, 8.36, 8.972], [-1.947, 8.792, 8.768], [0.763, 7.006, 8.557], [-5.232, 9.214, 9.418], [-1.446, 6.555, 9.35], [-0.503, 4.184, 9.483], [-3.998, 6.044, 9.4], [-3.409, 2.801, 9.49], [-6.446, 7.03, 10.795], [-3.369, 8.197, 10.779], [-0.494, 8.998, 10.835], [-1.346, 1.865, 10.929], [0.856, 6.102, 10.934], [-5.376, 3.998, 10.859], [-4.321, 11.069, 10.887], [-2.504, 4.572, 11.064], [-1.422, 6.829, 12.092], [-4.354, 5.96, 12.234], [-0.301, 3.981, 12.288], [-7.319, 5.013, 12.261], [-5.33, 8.988, 12.288], [-2.312, 10.018, 12.32], [1.663, 7.984, 12.407], [-3.369, 2.767, 12.556], [-3.403, 7.94, 13.879], [-6.293, 7.006, 13.937], [0.669, 5.926, 13.936], [-0.538, 8.745, 13.9], [-1.114, 2.013, 13.941], [-5.361, 4.043, 13.934], [-2.361, 4.926, 13.959], [-4.324, 10.972, 13.926], [-5.339, 9.023, 15.459], [-4.333, 5.942, 15.431], [-1.379, 6.881, 15.405], [-0.343, 3.957, 15.482], [-7.335, 4.928, 15.471], [-2.261, 9.979, 15.478], [-3.38, 2.762, 15.523], [1.6, 8.125, 15.462], [-4.368, 10.89, 17.003], [-3.411, 7.905, 17.01], [-0.564, 8.693, 17.002], [0.67, 5.912, 17.02], [-6.305, 7.036, 17.019], [-5.364, 4.19, 17.028], [-2.364, 4.98, 17.026], [-1.092, 2.032, 17.02], [-5.347, 8.998, 18.638], [-4.341, 5.973, 18.632], [-1.339, 6.877, 18.685], [-0.327, 3.994, 18.659], [-7.353, 4.949, 18.572], [-2.294, 9.966, 18.504], [-3.38, 2.824, 18.348], [1.652, 8.044, 18.448]]}}, {"contact_face": "(100)", "contact_strains_percent": [4.1, -6.3], "area_angstrom2": 80.5, "formula": "Ge71Ru40Ta33", "electron_barrier_eV": 0.61, "hole_barrier_eV": 0.04, "interface_energy_J_per_m2": 0.79, "rough_electron_barriers_at_the_semiconductors_upper_and_lower_faces_from_the_field_in_its_middle_eV": [0.54, 0.67], "depth_of_the_deepest_atom_whose_bonding_differs_from_the_bulks_angstrom": 5.6, "k_mesh": [4, 4, 1], "largest_force_eV_per_angstrom": 0.349, "relaxation_settled": false, "thickest_mixed_layer_angstrom": 1.7, "contact_atoms": 73, "contact_atoms_over_3.6_angstrom_from_the_semiconductors": 42, "structure_from_the_learned_potential": {"lattice_angstrom": [[4.013, 8.027, 0.0], [-8.027, 4.013, 0.0], [-0.446, 4.349, 33.929]], "species": ["Ru", "Ru", "Ru", "Ru", "Ru", "Ru", "Ru", "Ru", "Ta", "Ta", "Ta", "Ta", "Ta", "Ta", "Ta", "Ta", "Ru", "Ru", "Ru", "Ru", "Ru", "Ru", "Ru", "Ru", "Ge", "Ge", "Ge", "Ge", "Ge", "Ge", "Ge", "Ge", "Ge", "Ge", "Ge", "Ge", "Ge", "Ge", "Ge", "Ge", "Ge", "Ge", "Ge", "Ge", "Ge", "Ge", "Ge", "Ge", "Ge", "Ge", "Ge", "Ge", "Ge", "Ge", "Ge", "Ge", "Ge", "Ge", "Ge", "Ge", "Ge", "Ge", "Ge", "Ge", "Ge", "Ge", "Ge", "Ge", "Ge", "Ge", "Ge", "Ge", "Ge", "Ge", "Ge", "Ge", "Ge", "Ge", "Ge", "Ge", "Ge", "Ge", "Ge", "Ge", "Ge", "Ge", "Ge", "Ge", "Ge", "Ge", "Ge", "Ta", "Ge", "Ge", "Ge", "Ge", "Ru", "Ru", "Ru", "Ru", "Ru", "Ru", "Ru", "Ru", "Ta", "Ta", "Ta", "Ta", "Ta", "Ta", "Ta", "Ta", "Ru", "Ru", "Ru", "Ru", "Ru", "Ru", "Ru", "Ru", "Ta", "Ta", "Ta", "Ta", "Ta", "Ta", "Ta", "Ta", "Ru", "Ru", "Ru", "Ru", "Ru", "Ru", "Ru", "Ru", "Ta", "Ta", "Ta", "Ta", "Ta", "Ta", "Ta", "Ta"], "cartesian_positions_angstrom": [[-1.071, 3.991, -13.888], [-2.073, 6.989, -13.884], [0.953, 8.016, -13.878], [-4.043, 3.052, -13.9], [-0.04, 0.982, -13.902], [1.954, 5.005, -13.88], [-3.036, 10.054, -13.865], [-5.068, 5.981, -13.857], [-1.028, 9.02, -12.291], [-0.037, 5.998, -12.318], [-2.07, 2.01, -12.234], [0.932, 2.996, -12.276], [-3.078, 5.004, -12.233], [-4.06, 8.011, -12.276], [2.996, 7.014, -12.261], [-6.078, 3.973, -12.186], [-2.007, 7.06, -10.885], [-1.102, 4.048, -10.87], [-4.14, 2.966, -10.841], [1.031, 8.009, -10.832], [1.936, 4.967, -10.838], [-0.096, 1.083, -10.867], [-5.132, 6.03, -10.806], [-3.074, 9.928, -10.807], [-0.18, 6.019, -9.34], [-0.938, 8.962, -9.359], [-3.917, 7.79, -9.317], [0.997, 3.058, -9.305], [3.024, 6.715, -9.314], [-5.826, 4.167, -8.992], [-1.77, 1.27, -8.908], [-2.062, 3.73, -8.512], [-7.923, 4.011, -7.326], [-4.078, 4.057, -7.151], [0.004, 3.894, -7.112], [-0.838, 8.094, -7.012], [-3.399, 8.037, -6.91], [-0.045, 10.063, -5.705], [-4.001, 6.015, -5.669], [-3.987, 10.103, -5.707], [0.016, 1.927, -5.681], [-0.004, 6.014, -5.76], [2.007, 6.02, -4.257], [-2.007, 2.007, -4.257], [-2.007, 6.02, -4.257], [-2.007, 10.033, -4.257], [-6.02, 6.02, -4.257], [2.007, 8.027, -2.838], [-2.007, 4.013, -2.838], [-2.007, 8.027, -2.838], [-6.02, 4.013, -2.838], [-6.02, 8.027, -2.838], [-4.013, 8.027, -1.419], [0.0, 0.0, -1.419], [0.0, 4.013, -1.419], [0.0, 8.027, -1.419], [-4.013, 4.013, -1.419], [-4.013, 10.033, 0.0], [0.0, 2.007, 0.0], [0.0, 6.02, 0.0], [0.0, 10.033, 0.0], [-4.013, 6.02, 0.0], [-2.007, 6.02, 1.419], [-2.007, 10.033, 1.419], [-6.02, 6.02, 1.419], [2.007, 6.02, 1.419], [-2.007, 2.007, 1.419], [-2.007, 8.027, 2.838], [-6.02, 4.013, 2.838], [-6.02, 8.027, 2.838], [2.007, 8.027, 2.838], [-2.007, 4.013, 2.838], [0.0, 4.013, 4.257], [0.0, 8.027, 4.257], [-4.013, 4.013, 4.257], [-4.013, 8.027, 4.257], [0.0, 0.0, 4.257], [-0.044, 6.022, 5.714], [0.088, 10.023, 5.686], [-4.093, 6.005, 5.679], [-3.984, 10.038, 5.68], [0.017, 2.018, 5.683], [-2.105, 5.821, 7.099], [-1.892, 9.931, 7.102], [2.017, 5.974, 7.116], [-1.929, 2.03, 7.18], [-6.064, 6.261, 7.237], [-2.632, 7.699, 8.577], [2.137, 8.0, 8.604], [-1.82, 3.97, 8.765], [-7.327, 4.661, 8.826], [-3.789, 10.03, 8.93], [1.591, 4.241, 8.999], [-4.686, 5.667, 9.424], [-4.645, 2.359, 9.34], [-0.163, 7.16, 9.455], [-0.385, 4.976, 10.627], [-4.482, 7.806, 10.609], [-3.425, 4.043, 10.74], [0.628, 2.221, 10.817], [-1.721, 8.634, 10.782], [1.311, 9.192, 10.821], [2.484, 6.459, 10.85], [-6.489, 3.404, 10.856], [-2.5, 6.304, 11.834], [-5.406, 5.422, 12.148], [-1.477, 3.213, 12.126], [1.55, 4.336, 12.138], [-0.538, 0.374, 12.169], [0.373, 7.285, 12.174], [-3.53, 9.502, 12.354], [-4.552, 2.303, 12.388], [-4.477, 7.338, 13.73], [-0.531, 5.252, 13.739], [-3.455, 4.358, 13.762], [-1.541, 8.136, 13.732], [0.518, 2.405, 13.859], [-6.557, 3.567, 13.808], [2.43, 6.355, 13.853], [-2.488, 1.313, 13.843], [1.573, 4.371, 15.34], [-5.476, 5.351, 15.342], [-2.517, 6.335, 15.284], [-1.566, 3.3, 15.357], [-0.505, 0.31, 15.36], [-3.379, 9.411, 15.386], [-4.646, 2.279, 15.413], [0.46, 7.37, 15.337], [2.479, 6.35, 16.942], [-4.521, 7.334, 16.904], [-1.481, 8.112, 16.936], [-0.489, 5.274, 16.893], [0.49, 2.405, 16.926], [-6.584, 3.561, 16.935], [-3.479, 4.38, 16.911], [-2.465, 1.316, 16.926], [1.538, 4.35, 18.496], [-5.501, 5.345, 18.505], [-2.515, 6.317, 18.504], [-1.536, 3.308, 18.501], [-0.498, 0.336, 18.513], [-3.423, 9.399, 18.354], [-4.572, 2.309, 18.35], [0.511, 7.364, 18.481]]}, "structure_relaxed_in_r2scan": {"lattice_angstrom": [[4.013, 8.027, 0.0], [-8.027, 4.013, 0.0], [-0.236, 3.745, 33.953]], "species": ["Ru", "Ru", "Ru", "Ru", "Ru", "Ru", "Ru", "Ru", "Ta", "Ta", "Ta", "Ta", "Ta", "Ta", "Ta", "Ta", "Ru", "Ru", "Ru", "Ru", "Ru", "Ru", "Ru", "Ru", "Ge", "Ge", "Ge", "Ge", "Ge", "Ge", "Ge", "Ge", "Ge", "Ge", "Ge", "Ge", "Ge", "Ge", "Ge", "Ge", "Ge", "Ge", "Ge", "Ge", "Ge", "Ge", "Ge", "Ge", "Ge", "Ge", "Ge", "Ge", "Ge", "Ge", "Ge", "Ge", "Ge", "Ge", "Ge", "Ge", "Ge", "Ge", "Ge", "Ge", "Ge", "Ge", "Ge", "Ge", "Ge", "Ge", "Ge", "Ge", "Ge", "Ge", "Ge", "Ge", "Ge", "Ge", "Ge", "Ge", "Ge", "Ge", "Ge", "Ge", "Ge", "Ge", "Ge", "Ge", "Ge", "Ge", "Ge", "Ta", "Ge", "Ge", "Ge", "Ge", "Ru", "Ru", "Ru", "Ru", "Ru", "Ru", "Ru", "Ru", "Ta", "Ta", "Ta", "Ta", "Ta", "Ta", "Ta", "Ta", "Ru", "Ru", "Ru", "Ru", "Ru", "Ru", "Ru", "Ru", "Ta", "Ta", "Ta", "Ta", "Ta", "Ta", "Ta", "Ta", "Ru", "Ru", "Ru", "Ru", "Ru", "Ru", "Ru", "Ru", "Ta", "Ta", "Ta", "Ta", "Ta", "Ta", "Ta", "Ta"], "cartesian_positions_angstrom": [[-1.21, 4.186, -13.866], [-2.255, 7.219, -13.9], [0.808, 8.222, -13.838], [-4.209, 3.209, -13.82], [-0.245, 1.184, -13.911], [1.784, 5.194, -13.831], [-3.258, 10.2, -13.861], [-5.263, 6.134, -13.832], [-1.207, 9.23, -12.235], [-0.185, 6.208, -12.316], [-2.261, 2.282, -12.18], [0.756, 3.2, -12.275], [-3.278, 5.159, -12.175], [-4.256, 8.118, -12.255], [2.811, 7.187, -12.182], [-6.332, 4.144, -12.202], [-2.13, 7.224, -10.945], [-1.226, 4.281, -10.826], [-4.621, 3.266, -10.73], [0.99, 8.358, -10.787], [1.795, 5.094, -10.754], [-0.263, 1.34, -10.876], [-5.376, 6.18, -10.733], [-3.354, 9.922, -10.74], [-0.311, 6.323, -9.328], [-1.194, 9.152, -9.381], [-4.081, 7.916, -9.317], [0.836, 3.21, -9.287], [2.823, 7.002, -9.318], [-5.787, 4.372, -8.809], [-1.91, 1.604, -8.985], [-2.076, 3.996, -8.424], [-7.903, 3.997, -7.353], [-4.092, 4.104, -7.04], [-0.051, 3.953, -7.048], [-0.888, 8.07, -7.087], [-3.449, 8.038, -6.924], [-0.039, 10.029, -5.716], [-4.006, 6.058, -5.62], [-3.978, 10.102, -5.71], [-0.008, 1.934, -5.695], [0.0, 6.076, -5.728], [2.007, 6.02, -4.257], [-2.007, 2.007, -4.257], [-2.007, 6.02, -4.257], [-2.007, 10.033, -4.257], [-6.02, 6.02, -4.257], [2.007, 8.027, -2.838], [-2.007, 4.013, -2.838], [-2.007, 8.027, -2.838], [-6.02, 4.013, -2.838], [-6.02, 8.027, -2.838], [-4.013, 8.027, -1.419], [0.0, 0.0, -1.419], [0.0, 4.013, -1.419], [0.0, 8.027, -1.419], [-4.013, 4.013, -1.419], [-4.013, 10.033, 0.0], [0.0, 2.007, 0.0], [0.0, 6.02, 0.0], [0.0, 10.033, 0.0], [-4.013, 6.02, 0.0], [-2.007, 6.02, 1.419], [-2.007, 10.033, 1.419], [-6.02, 6.02, 1.419], [2.007, 6.02, 1.419], [-2.007, 2.007, 1.419], [-2.007, 8.027, 2.838], [-6.02, 4.013, 2.838], [-6.02, 8.027, 2.838], [2.007, 8.027, 2.838], [-2.007, 4.013, 2.838], [0.0, 4.013, 4.257], [0.0, 8.027, 4.257], [-4.013, 4.013, 4.257], [-4.013, 8.027, 4.257], [0.0, 0.0, 4.257], [-0.1, 6.009, 5.644], [0.208, 10.031, 5.673], [-4.072, 6.017, 5.711], [-4.055, 10.026, 5.705], [0.036, 2.031, 5.662], [-2.072, 5.897, 7.093], [-1.592, 10.097, 7.29], [1.645, 6.221, 7.312], [-1.832, 2.131, 7.21], [-6.074, 6.232, 7.182], [-2.252, 7.899, 8.448], [2.866, 8.458, 8.983], [-1.892, 4.089, 8.824], [-6.662, 4.422, 8.806], [-3.972, 10.129, 8.31], [1.724, 4.188, 8.864], [-4.686, 5.849, 9.964], [-4.367, 2.058, 9.481], [0.419, 7.006, 9.423], [-0.184, 4.76, 10.676], [-4.03, 8.148, 10.09], [-3.419, 3.852, 10.89], [0.576, 1.718, 10.88], [-1.353, 8.043, 10.857], [1.461, 8.961, 10.95], [2.592, 6.286, 10.761], [-6.461, 2.931, 10.891], [-2.735, 6.142, 12.026], [-5.492, 4.894, 12.357], [-1.377, 2.993, 12.162], [1.954, 3.783, 11.832], [-0.48, -0.071, 12.316], [0.52, 6.813, 12.249], [-3.432, 8.99, 12.42], [-4.539, 1.908, 12.442], [-4.45, 6.936, 13.98], [-0.446, 4.873, 13.827], [-3.434, 3.919, 13.905], [-1.392, 7.76, 13.887], [0.521, 1.981, 13.918], [-6.545, 3.111, 13.998], [2.52, 5.873, 13.875], [-2.459, 0.935, 13.92], [1.558, 3.915, 15.336], [-5.456, 4.953, 15.447], [-2.445, 5.9, 15.348], [-1.495, 2.918, 15.368], [-0.515, -0.104, 15.484], [-3.333, 8.998, 15.518], [-4.608, 1.847, 15.514], [0.597, 6.925, 15.439], [2.412, 5.721, 16.988], [-4.496, 6.898, 17.035], [-1.413, 7.635, 16.968], [-0.476, 4.817, 16.97], [0.537, 2.004, 16.998], [-6.53, 3.2, 17.006], [-3.431, 3.971, 17.002], [-2.383, 1.08, 17.002], [1.567, 3.903, 18.586], [-5.473, 4.922, 18.592], [-2.466, 5.936, 18.574], [-1.498, 2.913, 18.592], [-0.506, -0.131, 18.521], [-3.381, 8.991, 18.458], [-4.576, 1.874, 18.412], [0.585, 6.951, 18.501]]}}, {"contact_face": "(101)", "contact_strains_percent": [-1.5, -1.8], "area_angstrom2": 80.5, "formula": "Ge82Ru39Ta36", "electron_barrier_eV": 0.5, "hole_barrier_eV": 0.16, "interface_energy_J_per_m2": 0.86, "depth_of_the_deepest_atom_whose_bonding_differs_from_the_bulks_angstrom": 5.6, "k_mesh": [4, 4, 1], "largest_force_eV_per_angstrom": 0.072, "relaxation_settled": true, "thickest_mixed_layer_angstrom": 1.1, "contact_atoms": 75, "contact_atoms_over_3.6_angstrom_from_the_semiconductors": 48, "structure_from_the_learned_potential": {"lattice_angstrom": [[4.013, 8.027, 0.0], [-8.027, 4.013, 0.0], [1.509, 2.136, 37.075]], "species": ["Ta", "Ta", "Ta", "Ta", "Ta", "Ta", "Ru", "Ru", "Ru", "Ru", "Ru", "Ru", "Ru", "Ru", "Ru", "Ru", "Ru", "Ru", "Ta", "Ta", "Ta", "Ta", "Ta", "Ta", "Ge", "Ge", "Ge", "Ru", "Ge", "Ge", "Ge", "Ge", "Ge", "Ru", "Ge", "Ge", "Ge", "Ge", "Ge", "Ge", "Ge", "Ge", "Ge", "Ge", "Ge", "Ge", "Ge", "Ge", "Ge", "Ge", "Ge", "Ge", "Ge", "Ge", "Ge", "Ge", "Ge", "Ge", "Ge", "Ge", "Ge", "Ge", "Ge", "Ge", "Ge", "Ge", "Ge", "Ge", "Ge", "Ge", "Ge", "Ge", "Ge", "Ge", "Ge", "Ge", "Ge", "Ge", "Ge", "Ge", "Ge", "Ge", "Ge", "Ge", "Ge", "Ge", "Ge", "Ge", "Ge", "Ge", "Ge", "Ge", "Ge", "Ge", "Ge", "Ge", "Ge", "Ge", "Ge", "Ru", "Ge", "Ge", "Ge", "Ge", "Ge", "Ge", "Ge", "Ge", "Ge", "Ta", "Ta", "Ta", "Ta", "Ta", "Ta", "Ru", "Ru", "Ru", "Ru", "Ru", "Ru", "Ru", "Ru", "Ru", "Ru", "Ru", "Ru", "Ta", "Ta", "Ta", "Ta", "Ta", "Ta", "Ru", "Ru", "Ru", "Ru", "Ru", "Ru", "Ta", "Ta", "Ta", "Ta", "Ta", "Ta", "Ru", "Ru", "Ru", "Ru", "Ru", "Ru", "Ta", "Ta", "Ta", "Ta", "Ta", "Ta"], "cartesian_positions_angstrom": [[-6.948, 3.821, -13.588], [-1.608, 1.17, -13.581], [-4.296, 2.481, -13.581], [-2.307, 6.437, -13.51], [-4.971, 7.805, -13.479], [0.386, 5.128, -13.488], [0.063, 7.805, -13.608], [-2.634, 9.141, -13.591], [2.739, 6.486, -13.575], [0.736, 2.494, -13.5], [-4.631, 5.143, -13.468], [-1.942, 3.81, -13.46], [-0.244, 0.54, -11.533], [-2.992, 1.816, -11.51], [-5.644, 3.157, -11.445], [-3.635, 7.11, -11.372], [-0.949, 5.794, -11.411], [1.706, 4.474, -11.385], [-1.27, 8.462, -11.28], [1.483, 7.199, -11.217], [-3.931, 9.904, -11.203], [-3.316, 4.472, -10.985], [-5.962, 5.788, -10.954], [-0.595, 3.124, -10.88], [-3.174, 8.361, -9.205], [-0.934, 0.393, -9.175], [-0.111, 7.058, -9.16], [-0.829, 9.527, -9.124], [2.361, 5.711, -9.115], [-2.49, 2.324, -9.037], [-5.712, 3.885, -8.904], [-1.719, 5.139, -8.883], [1.652, 3.352, -8.824], [-4.142, 5.97, -8.64], [-3.687, 3.809, -7.319], [-0.136, 4.014, -7.198], [-7.612, 4.022, -7.168], [-0.723, 8.128, -6.908], [-3.23, 7.921, -6.784], [-0.015, 10.079, -5.603], [-4.022, 5.875, -5.735], [-3.995, 10.043, -5.747], [-0.013, 1.992, -5.732], [0.02, 6.032, -5.703], [2.007, 6.02, -4.257], [-2.007, 2.007, -4.257], [-2.007, 6.02, -4.257], [-2.007, 10.033, -4.257], [-6.02, 6.02, -4.257], [2.007, 8.027, -2.838], [-2.007, 4.013, -2.838], [-2.007, 8.027, -2.838], [-6.02, 4.013, -2.838], [-6.02, 8.027, -2.838], [-4.013, 8.027, -1.419], [0.0, 0.0, -1.419], [0.0, 4.013, -1.419], [0.0, 8.027, -1.419], [-4.013, 4.013, -1.419], [-4.013, 10.033, 0.0], [0.0, 2.007, 0.0], [0.0, 6.02, 0.0], [0.0, 10.033, 0.0], [-4.013, 6.02, 0.0], [-2.007, 6.02, 1.419], [-2.007, 10.033, 1.419], [-6.02, 6.02, 1.419], [2.007, 6.02, 1.419], [-2.007, 2.007, 1.419], [-2.007, 8.027, 2.838], [-6.02, 4.013, 2.838], [-6.02, 8.027, 2.838], [2.007, 8.027, 2.838], [-2.007, 4.013, 2.838], [0.0, 4.013, 4.257], [0.0, 8.027, 4.257], [-4.013, 4.013, 4.257], [-4.013, 8.027, 4.257], [0.0, 0.0, 4.257], [0.049, 6.013, 5.698], [-0.003, 10.039, 5.708], [-4.057, 6.014, 5.69], [-3.948, 10.024, 5.657], [-0.085, 2.02, 5.671], [-6.133, 6.04, 7.077], [-2.007, 5.995, 7.08], [2.126, 6.004, 7.098], [-1.994, 9.992, 7.148], [-2.045, 2.049, 7.187], [-6.094, 4.017, 8.479], [2.0, 8.015, 8.536], [-5.943, 8.006, 8.581], [-2.02, 7.97, 8.583], [-1.98, 4.069, 8.639], [-4.118, 4.649, 9.734], [0.05, 7.118, 9.738], [0.115, 4.635, 9.936], [-4.06, 7.142, 9.987], [3.978, 8.012, 10.004], [-1.864, 7.806, 11.186], [-4.664, 3.9, 11.997], [0.591, 8.116, 12.0], [0.44, 1.37, 12.006], [-4.689, 10.703, 12.019], [-2.111, 9.979, 12.079], [-2.32, 2.308, 12.108], [-4.711, 7.369, 12.419], [0.522, 4.561, 12.434], [-2.14, 5.795, 12.434], [-5.755, 5.337, 14.032], [1.536, 6.609, 14.051], [-1.166, 7.98, 14.031], [-3.788, 9.302, 14.092], [-0.47, 2.641, 14.118], [-3.103, 3.97, 14.133], [3.899, 8.0, 14.355], [1.155, 9.257, 14.466], [-1.432, 10.685, 14.488], [1.888, 3.962, 14.548], [-0.776, 5.322, 14.537], [-3.458, 6.654, 14.567], [2.905, 5.984, 16.55], [0.882, 1.935, 16.53], [-2.454, 8.645, 16.576], [0.217, 7.296, 16.572], [-1.786, 3.284, 16.56], [-4.464, 4.632, 16.562], [2.562, 8.639, 16.499], [-2.79, 11.335, 16.508], [-0.114, 9.981, 16.557], [0.567, 4.635, 16.646], [-4.797, 7.311, 16.65], [-2.112, 5.977, 16.655], [-3.431, 6.701, 18.814], [-1.44, 10.692, 18.749], [1.926, 4.033, 18.808], [3.915, 8.017, 18.737], [-0.755, 5.36, 18.815], [1.246, 9.35, 18.747], [-5.767, 5.382, 18.938], [-3.75, 9.405, 18.961], [-0.401, 2.7, 18.929], [1.604, 6.728, 18.96], [-3.087, 4.04, 18.948], [-1.073, 8.059, 18.98], [-4.158, 5.221, 21.301], [-2.149, 9.239, 21.359], [1.199, 2.554, 21.309], [3.213, 6.572, 21.358], [-1.482, 3.882, 21.305], [0.538, 7.9, 21.36], [-6.506, 3.847, 21.111], [-4.486, 7.887, 21.185], [-1.148, 1.174, 21.106], [0.857, 5.215, 21.184], [-3.836, 2.5, 21.118], [-1.818, 6.537, 21.191]]}, "structure_relaxed_in_r2scan": {"lattice_angstrom": [[4.013, 8.027, 0.0], [-8.027, 4.013, 0.0], [0.868, 0.853, 36.86]], "species": ["Ta", "Ta", "Ta", "Ta", "Ta", "Ta", "Ru", "Ru", "Ru", "Ru", "Ru", "Ru", "Ru", "Ru", "Ru", "Ru", "Ru", "Ru", "Ta", "Ta", "Ta", "Ta", "Ta", "Ta", "Ge", "Ge", "Ge", "Ru", "Ge", "Ge", "Ge", "Ge", "Ge", "Ru", "Ge", "Ge", "Ge", "Ge", "Ge", "Ge", "Ge", "Ge", "Ge", "Ge", "Ge", "Ge", "Ge", "Ge", "Ge", "Ge", "Ge", "Ge", "Ge", "Ge", "Ge", "Ge", "Ge", "Ge", "Ge", "Ge", "Ge", "Ge", "Ge", "Ge", "Ge", "Ge", "Ge", "Ge", "Ge", "Ge", "Ge", "Ge", "Ge", "Ge", "Ge", "Ge", "Ge", "Ge", "Ge", "Ge", "Ge", "Ge", "Ge", "Ge", "Ge", "Ge", "Ge", "Ge", "Ge", "Ge", "Ge", "Ge", "Ge", "Ge", "Ge", "Ge", "Ge", "Ge", "Ge", "Ru", "Ge", "Ge", "Ge", "Ge", "Ge", "Ge", "Ge", "Ge", "Ge", "Ta", "Ta", "Ta", "Ta", "Ta", "Ta", "Ru", "Ru", "Ru", "Ru", "Ru", "Ru", "Ru", "Ru", "Ru", "Ru", "Ru", "Ru", "Ta", "Ta", "Ta", "Ta", "Ta", "Ta", "Ru", "Ru", "Ru", "Ru", "Ru", "Ru", "Ta", "Ta", "Ta", "Ta", "Ta", "Ta", "Ru", "Ru", "Ru", "Ru", "Ru", "Ru", "Ta", "Ta", "Ta", "Ta", "Ta", "Ta"], "cartesian_positions_angstrom": [[-6.871, 3.874, -13.525], [-1.522, 1.194, -13.526], [-4.204, 2.535, -13.502], [-2.22, 6.494, -13.444], [-4.895, 7.868, -13.417], [0.479, 5.21, -13.396], [0.139, 7.862, -13.498], [-2.55, 9.187, -13.489], [2.82, 6.525, -13.469], [0.803, 2.54, -13.467], [-4.558, 5.204, -13.428], [-1.861, 3.858, -13.424], [-0.153, 0.643, -11.453], [-2.892, 1.878, -11.45], [-5.554, 3.217, -11.403], [-3.553, 7.201, -11.322], [-0.914, 5.852, -11.321], [1.76, 4.447, -11.294], [-1.185, 8.516, -11.205], [1.577, 7.254, -11.095], [-3.862, 9.97, -11.14], [-3.251, 4.521, -10.907], [-5.839, 5.832, -10.936], [-0.572, 3.187, -10.937], [-3.152, 8.438, -9.145], [-1.134, 0.64, -9.168], [-0.068, 7.151, -9.118], [-0.917, 9.633, -9.062], [2.464, 5.723, -9.104], [-2.512, 2.609, -8.937], [-5.828, 4.008, -8.86], [-1.739, 5.254, -8.819], [1.716, 3.446, -8.734], [-4.139, 6.103, -8.6], [-3.909, 3.829, -7.283], [-0.163, 4.045, -7.2], [-7.767, 4.082, -7.222], [-0.727, 8.096, -6.868], [-3.225, 7.961, -6.722], [-0.012, 10.071, -5.605], [-4.033, 5.919, -5.718], [-3.994, 10.1, -5.74], [-0.016, 2.026, -5.719], [0.018, 6.017, -5.681], [2.007, 6.02, -4.257], [-2.007, 2.007, -4.257], [-2.007, 6.02, -4.257], [-2.007, 10.033, -4.257], [-6.02, 6.02, -4.257], [2.007, 8.027, -2.838], [-2.007, 4.013, -2.838], [-2.007, 8.027, -2.838], [-6.02, 4.013, -2.838], [-6.02, 8.027, -2.838], [-4.013, 8.027, -1.419], [0.0, 0.0, -1.419], [0.0, 4.013, -1.419], [0.0, 8.027, -1.419], [-4.013, 4.013, -1.419], [-4.013, 10.033, 0.0], [0.0, 2.007, 0.0], [0.0, 6.02, 0.0], [0.0, 10.033, 0.0], [-4.013, 6.02, 0.0], [-2.007, 6.02, 1.419], [-2.007, 10.033, 1.419], [-6.02, 6.02, 1.419], [2.007, 6.02, 1.419], [-2.007, 2.007, 1.419], [-2.007, 8.027, 2.838], [-6.02, 4.013, 2.838], [-6.02, 8.027, 2.838], [2.007, 8.027, 2.838], [-2.007, 4.013, 2.838], [0.0, 4.013, 4.257], [0.0, 8.027, 4.257], [-4.013, 4.013, 4.257], [-4.013, 8.027, 4.257], [0.0, 0.0, 4.257], [0.041, 6.016, 5.694], [-0.009, 10.037, 5.691], [-4.049, 6.013, 5.677], [-3.952, 10.023, 5.648], [-0.076, 2.013, 5.66], [-6.12, 6.017, 7.044], [-2.009, 6.013, 7.069], [2.124, 5.985, 7.082], [-2.001, 9.984, 7.133], [-2.047, 2.036, 7.155], [-6.088, 4.005, 8.457], [2.012, 8.005, 8.51], [-5.929, 7.973, 8.529], [-1.985, 7.976, 8.602], [-1.97, 4.063, 8.592], [-4.095, 4.641, 9.673], [0.053, 7.09, 9.679], [0.128, 4.619, 9.865], [-4.038, 7.104, 9.918], [3.991, 8.116, 9.977], [-1.846, 7.773, 11.216], [-4.567, 3.86, 11.919], [0.641, 8.076, 11.915], [0.472, 1.513, 11.928], [-4.633, 10.775, 11.974], [-2.097, 9.998, 11.942], [-2.291, 2.255, 12.089], [-4.684, 7.376, 12.306], [0.56, 4.431, 12.332], [-2.104, 5.666, 12.334], [-5.725, 5.258, 14.047], [1.66, 6.53, 14.033], [-1.172, 7.906, 13.98], [-3.738, 9.234, 13.878], [-0.484, 2.58, 14.12], [-3.063, 3.906, 14.07], [3.955, 8.035, 14.308], [1.141, 9.088, 14.346], [-1.403, 10.668, 14.387], [1.931, 3.854, 14.452], [-0.67, 5.264, 14.402], [-3.436, 6.582, 14.436], [2.936, 5.906, 16.423], [0.93, 1.875, 16.492], [-2.416, 8.565, 16.446], [0.243, 7.21, 16.48], [-1.752, 3.218, 16.481], [-4.435, 4.572, 16.499], [2.58, 8.556, 16.433], [-2.776, 11.219, 16.413], [-0.09, 9.901, 16.44], [0.597, 4.55, 16.554], [-4.757, 7.234, 16.553], [-2.088, 5.89, 16.54], [-3.437, 6.535, 18.703], [-1.443, 10.534, 18.633], [1.906, 3.845, 18.702], [3.911, 7.863, 18.629], [-0.769, 5.187, 18.699], [1.238, 9.2, 18.636], [-5.807, 5.137, 18.852], [-3.788, 9.181, 18.85], [-0.453, 2.463, 18.854], [1.565, 6.501, 18.854], [-3.134, 3.809, 18.865], [-1.114, 7.838, 18.85], [-4.673, 4.058, 21.18], [-2.666, 8.085, 21.232], [0.68, 1.386, 21.173], [2.685, 5.407, 21.236], [-2.001, 2.729, 21.18], [0.02, 6.744, 21.23], [-7.009, 2.751, 20.996], [-4.984, 6.788, 21.028], [-1.646, 0.082, 20.993], [0.362, 4.112, 21.043], [-4.324, 1.41, 21.006], [-2.315, 5.448, 21.027]]}}], "notes_on_the_results": {"notes": ["the relaxation of cell 3 stopped before it had settled, so those values aren't a fully relaxed interface's", "at hole barriers under 0.02 eV the Fermi level is inside r²SCAN's own valence band, whose holes may hold the barrier up", "in 2 of its 4 cells the two crystals have mixed, so the interface isn't abrupt: the barrier there is that of the mixed layer found, and not of the contact's own crystal and face, and the interface energy includes the heat of that reaction, as far as this thin cell and short search let it go", "the search could add or remove atoms at the chemical potentials given, as if from a reservoir, and the interface energy includes what that gained; had the two crystals been their only source, with pure elements left over, the same cells would give 0.99 J/m², or less if those elements reacted in turn", "the learned potential has this contact's own cell up to 4% from r²SCAN's, so its choice of cells, and the strain energy that the interface energy rests on, are less sure"]}, "run_times": ["structure search with the learned potential PET-MAD, 8 runs (114 to 178 atoms): 442 to 865 s each on 16 vCPUs (AMD EPYC, Intel Xeon).", "r²SCAN relaxation in our DFT code, 4 runs (144 to 164 atoms): 618 to 1,990 s each on 16 vCPUs (AMD EPYC).", "r²SCAN single point in our DFT code (164 atoms): 491 s on 60 vCPUs (AMD EPYC).", "r²SCAN single point in our DFT code, 3 runs (144 to 157 atoms): 146 to 402 s each on 60 vCPUs (AMD EPYC)."]}